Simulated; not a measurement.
{"formula": "Ba7SnBi2O2", "space_group": "I4/mmm", "property": "band gap under pressure", "method": {"name": "r²SCAN+rVV10, from cells of slightly less and more volume with the shape and atoms relaxed, at 0 K", "program": "dft", "known_error": "In our tests of r²SCAN on nine mostly stiff crystals without moments, the gap's dE/d ln V was on average 1.0 eV from the measured one and its dE/dP 7 meV per GPa, though a soft crystal's error per GPa can be many times that."}, "notes": ["The remaining notes are on the crystal's structure and ground state.", "Without spin–orbit coupling, the gap in r²SCAN+rVV10 of a compound of Pb, Bi or Po can be far wider than the real one, as it is in PbTe and Bi₂Te₃."], "caution": "Some of these results are doubtful; see the notes after them.", "structure": {"cell": {"a": 5.357, "c": 29.175}, "sites": [["Ba", "2a", 0, 0, 0], ["Ba", "4e", 0, 0, 0.1987], ["Ba", "8g", 0, 0.5, 0.0937], ["Sn", "2b", 0, 0, 0.5], ["Bi", "4e", 0, 0, 0.3204], ["O", "4e", 0, 0, 0.0955]], "relaxed_in": "r²SCAN+rVV10", "starting_structure": "a calculated one from the Alexandria database"}, "values": {"gap_slope_with_pressure_meV_per_GPa": null, "gap_slope_with_log_volume_eV": null, "least_direct_gap_slope_with_log_volume_eV": null, "hydrostatic_bulk_modulus_GPa": 38.0}, "ground_state": {"method": "r²SCAN+rVV10", "program": "dft", "energy_above_hull_meV_per_atom": 6, "band_gap_eV": 0.05, "band_gap_with_spin_orbit_eV": 0.0, "magnetic_order": "none"}, "notes_on_the_results": {"notes": ["With 1% less and more volume (steps of 0.01 in ln V), and the shape and atoms relaxed, the pressure changes by +0.39 and −0.37 GPa, which is a bulk modulus of 38.0 GPa. Each 1% of volume changes a by 0.30% and c by 0.39%.", "The r²SCAN+rVV10 gap falls under 0.05 eV, which counts as none, when squeezed, so no slope is given. From the squeezed cell to the stretched one, the conduction bands begin 0.041, 0.053 and 0.063 eV above the top of the valence bands.", "Spin–orbit coupling closes the gap in r²SCAN+rVV10, so these values, which leave it out, may be far off."]}, "run_times": {"this_property": ["r²SCAN+rVV10 relaxation in a fixed cell, 5 runs (12 atoms, 243 k-points): from 11 s (1 step) to 27 s (4 steps) on 16 vCPUs (AMD EPYC), summing to 91 s.", "r²SCAN+rVV10 single point with band energies, 3 runs (12 atoms, 128 k-points, bands at 66 k-points): 10 to 13 s each on 16 vCPUs (AMD EPYC), summing to 34 s.", "Together these used 33 vCPU-minutes."]}}